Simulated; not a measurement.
{"material": "amorphous SiO₂/largely crystalline HfO₂ with an oxide layer of U, at 10.9×10¹⁴ cations/cm²", "family": "thinner and thicker dipole layers between amorphous silica and largely crystalline hafnia", "design": {"dopant": "U", "codopant": null, "share": 50, "cations": 12}, "added_cations_1e14_per_cm2": {"U": 10.88}, "method": "Learned potentials made this structure. NEP89 quenched the two films, and PET-MAD relaxed them, and then, with every mass set to 25 u, melted the middle of the stack at 5000 K, held it at 3200 K for 4.5 ps, cooled it to 1400 K in 9 ps and then to 100 K, and relaxed it. r²SCAN at 500 eV (PAW, Γ point, dipole correction) then relaxed it for up to 12 steps, towards 0.12 eV/Å. Atoms tagged 0 stayed where the potentials put them, and those tagged 2 moved as one body. The undoped stacks' and crystalline oxides' values were calculated beforehand in the DFT code, with the same PAW files. A threshold shift is the vacuum step of a blank, which is the same stack with a layer of HfO₂, less this stack's. The blank's layer has as many cations as this one. What HSE06 adds to the blank is taken from a blank with eight. No cell was tested for whether bonds still join the silica to the hafnia.", "check_against_measurements": "At this dose the method failed its check. With La, Al and Y, mean shifts from the blank were 0.37 V off, where predicting no shift gives 0.29, though the three came out in the measured order. From the stack with no layer, which wasn't the check's zero, they were 0.20 V off. The measured values were interpolated or scaled from other doses, and the other elements and quantities are unchecked at this one. No measured shift was compared for U.", "limits": "There is no silicon channel, gate metal or fixed charge, and the layer was put at the interface by hand. The potentials have no explicit long-range electrostatics. PET-MAD's energies favour large dipoles more than r²SCAN's do, so it probably exaggerates differences between layers. The slab's free faces can set its gap. The melt's height is fixed by an assumed volume for each oxide, which the added thickness mostly repeats.", "note": "This is one small glass. Its step scatters from glass to glass by 0.6 to 1.2 V, depending on the layer, so only the mean of many is a prediction. A state's shares are as the DFT code divides it among the atoms, and another division would give other shares.", "zero_of_the_shifts": "The blank only adds HfO₂ to HfO₂, which should shift nothing, yet its vacuum step lies 0.41 ± 0.05 V from that of the stack with no layer, for an unknown cause. So the zero of these shifts is unsure by about that much, and those from the blank were mostly more negative than the measured ones. This layer's mean shift is negative from the blank and positive from the stack with no layer, so the calculation doesn't show which way it moves a threshold.", "threshold_shift_of_all_cells_V": {"mean": -0.301, "standard_error": 0.068, "cells": 117, "mean_from_the_stack_with_no_layer": 0.096}, "r2SCAN": {"vacuum_step_hafnia_less_silica_eV": -0.207, "slab_gap_eV": 0.583, "highest_filled_state_shares": {"O": 0.95, "Si": 0.0, "Hf": 0.05, "U": 0.0}, "lowest_empty_state_shares": {"O": 0.09, "Si": 0.0, "Hf": 0.0, "U": 0.91}, "threshold_shift_V": -0.841, "largest_force_left_eV_per_angstrom": 0.409, "dopants": {"U": {"effective_coordination_number": 4.2, "oxygen_bond_angstrom": 1.995, "share_of_its_oxygens_on_Si": 0.19, "share_of_its_oxygens_on_Hf": 0.46}}, "Si_O_Si_bridges": 42, "oxygens_on_one_Si": 12, "O_O_bonds": 0}, "structure_from_the_learned_potentials": {"cell_angstrom": [10.5, 10.5, 32.0], "elements": "O O Si O O Si O O O O Si Si O Si O O Si Si Si O Si O O O Si Si O O O O Si Si O O O O Si O O O O O Si O Si Si O Si O O O O Si O O O O O O O O Si O Si Si Si O O Si O O O O O Hf O O O O O O Hf Hf Hf Hf O Hf Hf O O O O O O O Hf O Hf O O O O O O Hf O Hf Hf O O Hf O Hf O O O O O Hf Hf Hf O O Hf O O O Hf O O O Hf Hf O O Hf O O O O Hf Hf O O U U O O U O O O U O U O O O O U O U O U O O O O O O O U O O O O O U O O O O O U U O O O O O O O", "tags": "100111001101111001110010100101000110100000010100001100010110011111110101211221212111122111112222212112211222112221221111111122221112212212112222111111111111111111111111111111111111111111111111", "positions_angstrom": [[10.274, 6.426, 10.355], [4.109, 6.675, 7.157], [1.584, 4.051, 7.68], [8.792, 10.231, 13.521], [7.638, 6.493, 10.254], [1.216, 5.635, 10.234], [2.352, 7.379, 5.404], [8.678, 5.124, 7.298], [5.748, 0.134, 9.538], [8.823, 3.409, 9.39], [1.629, 8.667, 6.125], [8.922, 6.781, 11.2], [2.834, 3.447, 13.506], [3.0, 9.784, 11.375], [3.906, 8.445, 11.631], [1.655, 8.47, 7.751], [7.398, 9.168, 8.213], [6.39, 4.328, 15.434], [7.846, 9.096, 12.922], [8.341, 7.082, 17.978], [3.836, 0.393, 5.982], [2.869, 3.189, 7.212], [3.144, 6.066, 12.866], [0.127, 3.354, 7.516], [2.309, 8.285, 9.205], [7.943, 5.652, 5.934], [7.91, 9.407, 5.113], [2.027, 3.903, 16.139], [6.96, 10.434, 7.293], [1.705, 9.161, 10.465], [5.672, 6.67, 7.577], [6.789, 10.482, 5.672], [5.194, 10.15, 5.432], [3.479, 0.486, 10.371], [6.552, 5.27, 19.06], [5.534, 3.272, 6.339], [2.105, 4.804, 13.039], [0.074, 8.82, 5.637], [6.182, 8.06, 8.273], [6.534, 6.389, 6.246], [7.602, 4.289, 5.061], [2.514, 9.981, 5.73], [3.943, 3.288, 5.983], [0.645, 8.375, 13.352], [9.007, 8.393, 5.839], [4.331, 6.982, 12.199], [3.984, 0.674, 7.588], [2.973, 6.073, 6.151], [8.116, 2.613, 6.964], [3.692, 1.853, 5.228], [6.531, 5.944, 15.726], [1.509, 4.421, 9.23], [9.042, 3.619, 7.812], [3.614, 4.779, 5.329], [7.008, 1.477, 5.028], [3.791, 8.907, 8.941], [8.846, 6.849, 5.286], [2.291, 6.769, 9.758], [6.72, 4.061, 10.744], [8.65, 8.45, 7.438], [5.913, 5.393, 8.545], [4.242, 10.469, 9.032], [7.517, 1.541, 10.813], [8.02, 3.066, 10.754], [6.99, 0.057, 10.558], [6.33, 5.52, 10.154], [7.433, 8.211, 14.216], [5.123, 6.162, 11.037], [7.038, 2.917, 5.798], [7.988, 9.654, 9.634], [1.665, 5.462, 6.902], [6.699, 9.768, 11.956], [0.615, 6.167, 26.966], [2.317, 4.793, 22.089], [1.013, 3.238, 22.507], [8.255, 7.908, 24.957], [5.534, 0.913, 25.152], [6.151, 10.456, 18.794], [8.299, 2.656, 26.911], [4.821, 9.275, 20.749], [0.609, 2.667, 26.971], [8.518, 7.875, 22.768], [6.501, 2.644, 21.007], [9.44, 2.409, 19.439], [1.905, 6.144, 20.441], [0.608, 9.67, 26.972], [7.007, 4.408, 26.538], [4.666, 8.02, 22.439], [2.328, 9.817, 21.384], [6.602, 3.482, 16.782], [7.987, 1.186, 20.546], [3.199, 1.737, 20.622], [8.255, 4.405, 24.953], [8.299, 9.653, 26.917], [5.534, 4.413, 25.148], [1.757, 7.918, 26.543], [0.284, 0.915, 25.155], [3.402, 0.853, 22.432], [3.005, 7.924, 24.956], [9.461, 6.159, 23.383], [10.482, 0.848, 11.539], [8.255, 0.904, 24.959], [5.534, 7.916, 25.15], [9.654, 3.122, 23.159], [4.305, 4.465, 22.512], [0.282, 7.917, 25.156], [4.419, 2.663, 25.438], [7.005, 7.908, 26.541], [2.409, 7.353, 18.864], [8.351, 3.748, 20.744], [1.755, 0.918, 26.546], [8.304, 6.152, 26.912], [9.67, 2.662, 25.44], [6.468, 3.841, 22.672], [5.858, 2.661, 26.966], [3.05, 9.669, 26.916], [9.123, 4.221, 18.318], [4.89, 3.948, 20.678], [8.307, 4.584, 22.754], [2.233, 2.704, 19.27], [8.595, 5.753, 19.615], [7.791, 1.428, 15.346], [6.207, 2.52, 18.987], [6.64, 1.307, 17.222], [3.006, 4.416, 24.952], [3.055, 6.168, 26.907], [3.053, 2.671, 26.914], [9.672, 6.162, 25.439], [2.05, 8.77, 15.848], [7.908, 6.233, 21.482], [4.777, 6.207, 23.339], [9.668, 9.664, 25.443], [7.004, 0.908, 26.543], [9.707, 9.416, 23.181], [5.862, 6.161, 26.962], [4.422, 6.164, 25.434], [2.652, 4.608, 19.329], [0.284, 4.412, 25.154], [1.517, 1.432, 22.767], [4.171, 9.686, 23.34], [1.76, 4.415, 26.541], [4.418, 9.665, 25.441], [5.857, 9.661, 26.969], [3.005, 0.922, 24.959], [1.1, 8.571, 17.334], [4.429, 6.702, 15.456], [2.467, 10.407, 12.717], [9.144, 5.522, 15.416], [3.443, 2.497, 15.385], [9.695, 8.565, 16.008], [9.934, 3.047, 15.499], [0.587, 6.181, 17.364], [4.408, 8.19, 18.838], [4.757, 4.32, 15.191], [9.45, 0.664, 15.836], [7.514, 9.833, 16.673], [0.838, 7.733, 21.619], [7.229, 3.903, 14.142], [4.398, 6.034, 17.619], [0.317, 9.953, 12.591], [6.626, 8.568, 22.444], [0.4, 9.544, 21.186], [5.7, 0.958, 21.682], [5.094, 4.265, 18.455], [8.656, 8.888, 20.851], [4.064, 2.656, 23.258], [5.405, 8.13, 16.456], [0.177, 8.667, 18.913], [3.817, 6.904, 20.962], [1.422, 4.815, 11.584], [6.157, 7.787, 19.272], [6.798, 9.934, 20.612], [8.828, 8.3, 11.818], [0.307, 0.137, 17.077], [2.665, 6.368, 15.513], [0.372, 0.652, 14.478], [0.617, 3.101, 20.603], [0.2, 4.422, 16.819], [3.838, 2.852, 17.826], [8.571, 1.502, 17.825], [10.465, 5.817, 20.148], [0.588, 2.61, 18.103], [8.791, 5.9, 12.54], [7.823, 7.858, 16.243], [9.249, 4.364, 13.802], [5.132, 1.475, 15.754], [2.441, 1.156, 16.039], [5.193, 7.238, 13.546], [8.996, 3.288, 12.04], [0.024, 0.64, 20.2], [0.761, 4.976, 13.97], [3.29, 9.499, 18.151]]}, "structure_after_r2SCAN": {"cell_angstrom": [10.5, 10.5, 32.0], "elements": "O O Si O O Si O O O O Si Si O Si O O Si Si Si O Si O O O Si Si O O O O Si Si O O O O Si O O O O O Si O Si Si O Si O O O O Si O O O O O O O O Si O Si Si Si O O Si O O O O O Hf O O O O O O Hf Hf Hf Hf O Hf Hf O O O O O O O Hf O Hf O O O O O O Hf O Hf Hf O O Hf O Hf O O O O O Hf Hf Hf O O Hf O O O Hf O O O Hf Hf O O Hf O O O O Hf Hf O O U U O O U O O O U O U O O O O U O U O U O O O O O O O U O O O O O U O O O O O U U O O O O O O O", "tags": "100111001101111001110010100101000110100000010100001100010110011111110101211221212111122111112222212112211222112221221111111122221112212212112222111111111111111111111111111111111111111111111111", "positions_angstrom": [[10.284, 6.519, 10.23], [4.109, 6.675, 7.157], [1.584, 4.051, 7.68], [8.798, 10.283, 13.584], [7.656, 6.582, 10.211], [1.199, 5.657, 10.207], [2.352, 7.379, 5.404], [8.678, 5.124, 7.298], [5.748, 0.098, 9.553], [8.821, 3.444, 9.402], [1.629, 8.667, 6.125], [8.966, 6.888, 11.103], [2.917, 3.765, 13.464], [3.032, 9.884, 11.331], [4.03, 8.629, 11.603], [1.655, 8.47, 7.751], [7.398, 9.168, 8.213], [6.457, 4.619, 15.54], [7.917, 9.136, 12.904], [8.399, 7.329, 17.991], [3.836, 0.393, 5.982], [2.869, 3.189, 7.212], [2.931, 6.32, 12.453], [0.127, 3.354, 7.516], [2.313, 8.297, 9.204], [7.943, 5.652, 5.934], [7.91, 9.407, 5.113], [2.011, 4.032, 16.162], [6.96, 10.434, 7.293], [1.735, 9.177, 10.489], [5.672, 6.67, 7.577], [6.789, 10.482, 5.672], [5.194, 10.15, 5.432], [3.456, 0.562, 10.286], [6.572, 5.547, 18.969], [5.534, 3.272, 6.339], [2.06, 5.036, 12.968], [0.074, 8.82, 5.637], [6.182, 8.06, 8.273], [6.534, 6.389, 6.246], [7.602, 4.289, 5.061], [2.514, 9.981, 5.73], [3.943, 3.288, 5.983], [0.694, 8.773, 13.582], [9.007, 8.393, 5.839], [4.302, 7.119, 12.148], [3.984, 0.674, 7.588], [2.973, 6.073, 6.151], [8.116, 2.613, 6.964], [3.692, 1.853, 5.228], [6.514, 6.205, 15.92], [1.542, 4.424, 9.238], [9.042, 3.619, 7.812], [3.614, 4.779, 5.329], [7.008, 1.477, 5.028], [3.793, 8.912, 8.934], [8.846, 6.849, 5.286], [2.296, 6.776, 9.735], [6.729, 4.148, 10.76], [8.65, 8.45, 7.438], [5.913, 5.393, 8.545], [4.252, 10.47, 9.011], [7.471, 1.599, 10.787], [7.996, 3.119, 10.758], [7.01, 0.089, 10.542], [6.343, 5.599, 10.146], [7.488, 8.174, 14.138], [5.188, 6.297, 11.048], [7.038, 2.917, 5.798], [8.008, 9.687, 9.618], [1.665, 5.462, 6.902], [6.772, 9.806, 11.953], [0.716, 6.598, 26.974], [2.391, 5.154, 22.09], [1.12, 3.555, 22.531], [8.356, 8.34, 24.965], [5.636, 1.344, 25.16], [6.206, 10.66, 18.756], [8.401, 3.088, 26.919], [4.817, 9.73, 20.758], [0.711, 3.098, 26.979], [8.55, 8.243, 22.795], [6.554, 3.022, 20.996], [9.512, 2.68, 19.426], [1.901, 6.444, 20.482], [0.709, 10.101, 26.98], [7.109, 4.839, 26.546], [4.589, 8.453, 22.483], [2.456, 10.032, 21.599], [6.772, 3.722, 16.833], [8.013, 1.513, 20.477], [3.239, 2.086, 20.69], [8.356, 4.837, 24.961], [8.401, 10.084, 26.925], [5.636, 4.844, 25.156], [1.858, 8.35, 26.551], [0.386, 1.346, 25.163], [3.466, 1.244, 22.516], [3.106, 8.355, 24.964], [9.514, 6.56, 23.38], [10.404, 0.93, 11.358], [8.356, 1.336, 24.967], [5.636, 8.347, 25.158], [9.763, 3.521, 23.156], [4.401, 4.862, 22.526], [0.384, 8.349, 25.164], [4.52, 3.095, 25.446], [7.107, 8.34, 26.55], [2.367, 7.674, 18.904], [8.398, 4.074, 20.732], [1.856, 1.349, 26.554], [8.406, 6.584, 26.92], [9.772, 3.093, 25.448], [6.527, 4.227, 22.662], [5.96, 3.092, 26.974], [3.152, 10.1, 26.924], [9.225, 4.506, 18.31], [4.958, 4.347, 20.658], [8.382, 4.953, 22.795], [2.262, 3.037, 19.335], [8.606, 6.033, 19.626], [7.793, 1.65, 15.33], [6.184, 2.789, 18.992], [6.726, 1.581, 17.264], [3.107, 4.847, 24.96], [3.157, 6.599, 26.915], [3.154, 3.102, 26.922], [9.774, 6.593, 25.448], [2.452, 8.515, 16.154], [7.968, 6.585, 21.481], [4.802, 6.637, 23.317], [9.77, 10.096, 25.451], [7.105, 1.339, 26.551], [9.771, 9.81, 23.157], [5.963, 6.593, 26.97], [4.524, 6.596, 25.442], [2.698, 4.95, 19.348], [0.386, 4.844, 25.162], [1.507, 1.693, 22.708], [4.37, 10.165, 23.382], [1.861, 4.846, 26.549], [4.519, 10.096, 25.449], [5.959, 10.092, 26.977], [3.107, 1.353, 24.967], [1.141, 8.802, 17.451], [4.315, 7.176, 15.591], [2.501, 10.57, 12.642], [9.125, 5.752, 15.355], [3.565, 2.76, 15.304], [9.799, 8.61, 16.032], [9.844, 3.28, 15.564], [0.749, 6.412, 17.247], [4.368, 8.571, 18.934], [4.814, 4.462, 15.42], [9.474, 0.884, 15.713], [7.648, 9.981, 16.604], [0.804, 8.099, 21.617], [7.199, 4.249, 14.163], [4.336, 6.447, 17.7], [0.342, 10.186, 12.554], [6.618, 8.882, 22.404], [0.504, 9.967, 21.316], [5.808, 1.336, 21.726], [5.085, 4.572, 18.421], [8.68, 9.328, 20.907], [4.086, 3.067, 23.254], [5.416, 8.495, 16.431], [0.164, 9.142, 18.976], [3.762, 7.387, 20.946], [1.2, 4.843, 11.598], [6.096, 8.082, 19.388], [6.836, 10.274, 20.654], [8.938, 8.388, 11.795], [0.498, 0.274, 16.802], [2.929, 6.214, 15.025], [0.239, 1.186, 14.25], [0.655, 3.508, 20.639], [0.235, 4.652, 16.787], [3.816, 3.164, 17.849], [8.698, 1.71, 17.8], [10.482, 6.206, 20.08], [0.666, 2.849, 18.128], [8.879, 5.988, 12.442], [7.912, 8.003, 16.199], [9.237, 4.523, 13.776], [5.167, 1.668, 15.951], [2.544, 1.322, 15.581], [5.011, 7.289, 13.593], [8.911, 3.34, 12.099], [0.172, 1.042, 20.23], [0.745, 5.139, 13.989], [3.182, 9.905, 18.348]]}, "run_times": ["melt and quench of 2 cells with the learned potential PET-MAD, 64 runs (192 atoms): 3,184 to 7,906 s each on 4 vCPUs (AMD EPYC, Intel Xeon).", "r²SCAN relaxation, 128 runs (192 atoms): 1,016 to 10,690 s each on 16 vCPUs (AMD EPYC, Intel Xeon).", "HSE06 single point, 4 runs (192 atoms): 844 to 1,442 s each on 16 vCPUs (AMD EPYC)."]}